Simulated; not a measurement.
{"formula": "RhGeTe3", "space_group": "R-3", "property": "point defect", "of": {"defect": "Se on Te's site"}, "method": {"name": "r²SCAN+rVV10 supercell at one k-point, searched from several starting structures in PBEsol, corrected for its size, and set against HSE06's band edges", "program": "VASP 6.6.1, with our DFT code for the band edges and the permittivity, and pydefect 0.10.1 for the correction"}, "notes": ["Charges from +2 to −2 were calculated, in a supercell of 50 atoms whose images lie 10.3 Å apart. There, at one mean-value k-point, away from Γ, VASP relaxed 16 defect structures with PBEsol, and then, with r²SCAN+rVV10, the best at each charge that the defect held. A relaxation stops, often at its first step in the second functional, once it is predicted to gain under 4 meV more in the first or 8 meV in the second, and that gain is counted. One that runs out of steps may have up to 50 meV left. The size correction (after Kumagai and Oba) uses a static permittivity of 12 to 21 by axis.", "The remaining notes are on the crystal's structure and ground state.", "With spin–orbit coupling a gap in r²SCAN+rVV10 is usually too narrow, so it needn't be nearer the real one than the gap without."], "caution": "Some of these results are doubtful; see the notes after them.", "values": {"host_band_gap_eV": 0.6, "stable_charges": [0], "transition_levels": [], "formation_energy_with_fermi_level_at_valence_band_top_eV": {"0": 0.27, "-1": 1.31, "-2": 2.43}, "formation_energy_with_fermi_level_in_mid_gap_eV": 0.27, "growth_for_these_energies": {"favours_the_defect": "most", "chemical_potentials_from_elements_at_0_K_eV": {"Se": -0.38, "Te": 0.0}, "in_equilibrium_with": ["the phases into which the crystal would decompose, in its place", "solid GeTe from Alexandria", "solid Rh₃Te₈ from the Materials Project", "solid Rh₂Ge₃Te₃ from our own calculations", "solid GeSe₂ from the Materials Project"]}}, "structure": {"cell": {"a": 6.815, "c": 19.986}, "sites": [["Rh", "6c", 0, 0, 0.1652], ["Ge", "6c", 0, 0, 0.4403], ["Te", "18f", 0.0042, 0.3801, 0.4192]], "relaxed_in": "r²SCAN+rVV10", "starting_structure": "a calculated one from the Alexandria database"}, "ground_state": {"method": "r²SCAN+rVV10", "program": "our DFT code", "energy_above_hull_meV_per_atom": 26, "magnetic_order": "none"}, "notes_on_the_results": {"notes": ["Aligned by the mean electrostatic potential, HSE06's valence-band top lies 0.14 eV below r²SCAN+rVV10's, and its conduction-band bottom 0.16 eV above r²SCAN+rVV10's, whose gap is 0.30 eV with the supercell's settings. These values leave out spin–orbit coupling, which narrows the ground state's gap by 0.20 eV. Unless it is said below, a deep level stays put while those edges move, so its depth changes by that edge's shift.", "The defect is neutral at every Fermi level, with no level in the gap. No negative state was found to be stable in the gap (though the crossing (0/−1) lies only 0.44 eV inside the conduction band).", "At a charge of 0, it has 1 Ge at 2.43 Å and 2 Rh at 2.57 Å, where Te had 1 Ge at 2.61 Å and 2 Rh at 2.68 Å.", "These energies put the crystal 26 meV per atom above its competing phases of other formulas, which is within the functional's error, so it is taken as level with them, which narrows the chemical potentials' range or fixes them.", "At a charge of −1 and −2, where it isn't stable, the last carriers may be the band's own, which only so small a cell holds near the defect. An electron that might trap itself beside it wasn't sought. Only the nearest neighbours are listed, so longer bonds may be left out.", "The remaining notes are on the crystal's structure and ground state.", "In r²SCAN+rVV10, a gap as narrow as this crystal's is often half the real one, or less."], "on_the_method": {"known_error": "This sort of defect wasn't checked systematically, but donors' levels deeper than 0.1 eV were 0.4 eV from measured ones on average, and anion vacancies' 0.6 eV; formation energies were 0.5 eV off for Schottky and Frenkel pairs, nearly all in halides, and a like calculation of neutral oxygen vacancies was 0.8 eV off."}}, "run_times": {"this_property": ["Our DFT code, r²SCAN single point, 2 runs (10 atoms): 9 s (50 k-points) and 17 s (196 k-points) on 4 vCPUs (AMD EPYC).", "Our DFT code, r²SCAN single point with band energies (10 atoms, 98 k-points, bands at 91 k-points): 9 s on 16 vCPUs (AMD EPYC).", "Our DFT code, r²SCAN single point with band energies, 4 runs (10 atoms, 98 k-points): from 13 s (bands at 15 k-points) to 21 s (bands at 45 k-points) on 4 vCPUs (AMD EPYC), summing to 65 s.", "Our DFT code, HSE06 single point with band energies (10 atoms, 4×4×4 k-mesh, bands at 3 k-points): 2.5 min on 16 vCPUs (Intel Xeon).", "Our DFT code, HSE06 single point (10 atoms, 4×4×4 k-mesh): 84 s on 16 vCPUs (Intel Xeon).", "Our DFT code, r²SCAN single point with band energies (10 atoms, 81 k-points, bands at 4 k-points): 15 s on 4 vCPUs (Intel Xeon).", "Our DFT code, r²SCAN DFPT Γ-point phonons, permittivity and Born charges with their ground state (10 atoms, 196 k-points, further k-points of its own for the field's response): 5.4 min on 16 vCPUs (Intel Xeon).", "pydefect, finite-size charge corrections, 15 runs: 2 to 3 s each on 4 vCPUs (AMD EPYC), summing to 31 s.", "Its runs, timed or not, include those on the perfect crystal, and any on an element, but not those behind its hull of competing phases."]}}